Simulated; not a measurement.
{"formula": "Y6Ni2Te", "space_group": "Immm", "property": "magnetic ground state among collinear orders", "method": {"name": "r²SCAN", "program": "dft", "known_error": "On metals of V to Ni other than oxides and halides in our tests, it told rightly whether a magnet has a net moment or is an antiferromagnet in 82 of 96, made strong magnets' net moments 14% too large on average, and gave moments to 13 of 22 that have no magnetic order. Its competing phases and elements may have used any of our builds. Put on one zero, their energies agreed within 0.13 meV per atom in nine of ten, but about one magnetic run in fifty ended in another state."}, "notes": ["The values leave out spin–orbit coupling."], "structure": {"cell": {"a": 9.303, "b": 9.902, "c": 10.25}, "sites": [["Y", "8l", 0, 0.291, 0.217], ["Y", "8m", 0.1886, 0, 0.1732], ["Y", "8n", 0.3018, 0.3218, 0], ["Ni", "4g", 0, 0.1359, 0], ["Ni", "4i", 0, 0, 0.3746], ["Te", "2b", 0, 0.5, 0.5], ["Te", "2d", 0.5, 0, 0.5]], "relaxed_in": "r²SCAN", "starting_structure": "a calculated one from the Alexandria database"}, "values": {"magnetic_order": "none", "kind_of_order_is_decided_in_this_method": true, "net_moment_μB_per_formula_unit": 0.0}, "ground_state": {"method": "r²SCAN", "program": "dft", "energy_above_hull_meV_per_atom": 99}, "notes_on_the_results": {"notes": ["No lower state came from starting with parallel or opposed spins."]}}